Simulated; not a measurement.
{"material": "amorphous In₆₈Si₂₆Al₆ oxide", "nominal_atomic_percent": {"Al": 2.28, "In": 25.86, "O": 61.98, "Si": 9.89}, "how_its_cells_were_made": "The learned potential PET-MAD-S 1.6 cooled 6 melts of about 100 atoms (starting temperature 3700 to 3900 K) at 82 to 87 K/ps, with its pressure corrected to DFT's, to 45% of their starting temperature, and then to 300 K in a few ps. VASP, in r²SCAN+rVV10 without spin, then relaxed each glass's atoms and volume at 0 K. Springs kept the hot anions from pairing. So fast a quench leaves more disorder than a real glass has, and the composition may really crystallise or unmix.", "cell": "Number 6 of 6. One cell's values scatter about the glass's.", "atoms_in_the_cell": {"Al": 2, "In": 26, "O": 62, "Si": 10}, "structure": {"method": "A learned potential's quench, last relaxed in r²SCAN+rVV10 by our DFT code.", "cubic_cell_side_angstrom": 10.869, "positions_angstrom": {"Al": [[7.94, 4.32, 8.1], [0.9, 3.53, 2.0]], "In": [[4.89, 7.4, 0.34], [4.23, 5.8, 3.19], [3.04, 8.81, 2.55], [8.91, 7.78, 5.46], [10.57, 9.89, 7.49], [7.42, 6.69, 2.57], [1.81, 9.38, 10.47], [1.52, 4.83, 9.9], [4.96, 4.27, 9.15], [8.19, 10.03, 10.17], [0.19, 2.68, 7.66], [0.31, 6.39, 2.41], [6.31, 7.48, 8.28], [0.08, 1.15, 10.71], [9.73, 4.57, 5.26], [5.95, 2.35, 5.96], [7.16, 9.85, 2.5], [1.51, 7.35, 5.11], [5.16, 8.2, 5.48], [10.32, 9.76, 2.92], [6.02, 3.34, 2.69], [7.25, 2.15, 0.03], [1.78, 1.02, 2.81], [3.42, 0.05, 7.46], [9.35, 0.74, 5.08], [5.02, 10.46, 10.23]], "O": [[5.88, 6.55, 4.28], [8.99, 2.73, 4.3], [7.34, 0.75, 6.14], [5.85, 4.1, 4.66], [6.65, 0.14, 0.57], [3.3, 3.57, 5.63], [5.11, 2.42, 0.7], [2.81, 4.38, 8.21], [3.93, 3.8, 2.51], [9.15, 9.26, 1.04], [6.75, 4.19, 6.82], [0.77, 3.98, 5.89], [6.88, 8.9, 6.6], [4.36, 0.66, 5.71], [1.57, 3.03, 3.59], [3.74, 9.28, 0.64], [4.22, 8.66, 7.41], [5.62, 6.37, 6.65], [8.66, 0.24, 3.1], [2.22, 5.48, 4.1], [7.93, 3.01, 1.86], [8.41, 10.15, 8.13], [7.0, 3.59, 9.43], [10.29, 1.01, 6.89], [5.73, 1.56, 3.78], [3.51, 4.27, 10.69], [4.68, 2.72, 7.68], [2.24, 2.41, 1.17], [8.92, 1.15, 10.3], [6.33, 8.78, 9.88], [9.21, 7.86, 9.82], [8.4, 8.29, 3.5], [10.18, 4.38, 2.9], [1.83, 9.41, 7.22], [0.51, 7.82, 0.59], [5.81, 0.08, 8.17], [9.26, 6.61, 1.4], [5.69, 9.81, 4.1], [3.18, 0.05, 9.49], [3.53, 0.01, 3.18], [9.87, 9.57, 5.5], [2.25, 6.81, 6.88], [5.29, 6.23, 9.58], [0.15, 10.26, 9.52], [10.52, 6.49, 4.61], [10.71, 5.75, 9.17], [3.4, 6.9, 1.7], [1.01, 10.64, 1.27], [0.4, 0.34, 4.07], [1.15, 4.99, 1.11], [9.99, 7.66, 7.35], [6.21, 8.18, 1.75], [0.57, 2.9, 9.68], [8.13, 6.08, 8.37], [9.37, 3.84, 7.26], [1.02, 8.3, 3.2], [2.2, 1.86, 7.32], [2.56, 7.77, 9.34], [10.5, 2.24, 1.79], [6.08, 5.29, 1.89], [3.43, 7.98, 4.41], [8.02, 5.81, 5.26]], "Si": [[9.32, 2.97, 2.7], [9.78, 7.85, 0.48], [6.42, 5.38, 5.58], [9.62, 6.76, 8.64], [1.98, 4.02, 4.8], [3.16, 3.15, 7.22], [3.69, 3.2, 1.01], [2.7, 8.07, 7.76], [7.07, 10.45, 7.27], [4.8, 0.3, 4.18]]}}, "density": {"method": "The volume that VASP's r²SCAN+rVV10 gave after the learned potential's quench.", "known_error": "It was 4% from the measured density (root mean square) in 45 oxide glasses and dense films.", "g_per_cm3": 5.58}, "thermal_conductivity": {"method": "Calculated by the harmonic theory of Allen and Feldman, in r²SCAN+rVV10 without spin, by our plane-wave PAW DFT code. That relaxed the cell's atoms again at its volume, to 0.003 eV/Å, and found its force constants by perturbation theory, at 500 eV and Γ. They were interpolated to 4×4×4 wavevectors, with the long-ranged forces of the Born charges. A mode's diffusivity sums its couplings to the others by the heat flux, and we gave that sum's delta function a Gaussian's standard deviation of 1.2 meV, which is four spacings of the lower half of the modes. The modes have Bose–Einstein statistics, and the structure is frozen at every temperature. Anharmonicity, the long free paths of sound waves, any electrons' heat and a film's interfaces are left out.", "known_error": "It usually reads low, and it failed its check on films. For about 55 bulk oxide glasses at room temperature, it gave a median 0.8 of the measured value, and 0.65 to 1.1 for eight in ten. About a quarter of those were measured as diffusivities, which we multiplied by our own heat capacities. For 19 oxide and nitride films the median was 0.8 too, but that range was 0.5 to 1.6, and it predicted the changes between one laboratory's films no better than assuming none. In–Zn and In–Ga–Zn oxides read 0.45 to 0.75, and no oxide of Hf or Zr could be checked. Other temperatures are nearly unchecked, and the cold values can be much lower still, as Si₃N₄'s was at 100 K.", "at_300_k_w_per_m_k": 0.662, "along_x_y_and_z_at_300_k_w_per_m_k": [0.67, 0.631, 0.687], "by_temperature_w_per_m_k": {"100 K": 0.386, "150 K": 0.499, "200 K": 0.574, "250 K": 0.626, "300 K": 0.662, "400 K": 0.709, "500 K": 0.735, "600 K": 0.751}}, "dielectric_response": {"method": "Perturbation theory in r²SCAN+rVV10 by our DFT code, on a shifted 2×2×2 mesh, with the ions' part from the harmonic modes at Γ. One soft mode can dominate that part in a cell.", "known_error": "These weren't themselves checked against measurements. In 356 oxide cells both constants were a median 2% above those of a method in VASP, whose static constant erred by about 25% against measured oxides. That one was 1.6 to 1.8 times too high for five of nine films with much La or Zr, and only 0.4 to 0.6 of the four highest measured constants, those of Nb₂O₅, SrTa₂O₆, LaLuO₃ and a bismuth borate.", "electronic_dielectric_constant": 3.67, "static_dielectric_constant": 12.9, "mean_born_charges_e": {"Al": 2.77, "In": 3.25, "O": -1.98, "Si": 3.24}}, "run_times": ["r²SCAN+rVV10 relaxation, perturbation theory with a field and Allen–Feldman sums in our DFT code (100 atoms): 631 s on 16 vCPUs (AMD EPYC)."]}